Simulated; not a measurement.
{"formula": "SrCa7Mn6Al2O20", "space_group": "P1", "property": "orbital make-up of the electronic states", "method": {"name": "r²SCAN+U (U = 1.7 eV on Mn), with Löwdin's projections of the states", "program": "our DFT code", "known_error": "In our tests on eleven compounds of Cr to Ni, VASP's U, which acts on other orbitals than our DFT code's, gave the d states 1 to 9 points more of the valence edge, in one made the lowest empty state another band's, and moved the d states' centre up by up to 0.4 eV and the anion's p down by up to 0.6 in the five where those were compared, while another choice of orbitals often changes a share by 10 to 60% of itself."}, "notes": ["Our DFT code projects the states on free atoms' orbitals, made orthogonal by Löwdin's method, and our own script averages over energy, so counts and shares are approximate.", "A shell's centre is the mean energy of the middle 80% of its filled states, over all its element's atoms, and its marks are the means around their 10% and 90% points. Its count includes its share of the bonds, so a formally empty shell has one too.", "What a shell has below the lowest energy that is counted, as in the 2s bands of N, O and F, is left out, so its count can be short.", "Energies are from the valence-band top, and states are counted down to −12 eV. A shell may have gaps between its marks, so its centre is a mean and needn't be a level. Weight in a distant band can pull a mark far out, and the centre too.", "The U lowers the filled states of the shell that it acts on and raises the empty ones, so these figures depend on its size.", "The shares of the highest filled and the lowest empty state are means over any states that are degenerate with them. Those within 0.3 eV can differ, since a flatter band nearby can outweigh that state.", "The rest of the states lies in shells that aren't named, such as most elements' outer s, or in no orbital, as between the atoms. Most metals' empty p shells aren't projected on, so their neighbours' counts and shares take in part of that weight.", "The empty d shells of Sr and Ca are projected on for the shares, and not for the counts.", "The d shells of Sr and Ca are wide enough to take in part of the neighbours' states, so their weight in the filled states can be too high.", "The remaining notes are on the crystal's structure and ground state.", "In our tests on oxides, the gap in r²SCAN with a U missed measured ones by 0.5 eV on average, and was about as often too wide as too narrow.", "r²SCAN+U can choose the wrong magnetic order, or give one to a crystal that really has none."], "caution": "The crystal's structure or ground state is in some doubt; see the notes after the results.", "structure": {"cell": {"a": 7.543, "b": 7.628, "c": 7.578, "alpha": 90.18, "beta": 89.87, "gamma": 90.08}, "sites": [["Sr", "1a", 0.0006, -0.0043, -0.0044], ["Ca", "1a", -0.0006, 0.5312, 0.4675], ["Ca", "1a", 0.0001, 0.9868, 0.4767], ["Ca", "1a", 0.4981, 0.5098, 0.932], ["Ca", "1a", 0.4998, 0.9982, 0.4836], ["Ca", "1a", 0.5008, 0.526, 0.4659], ["Ca", "1a", 0.5015, 0.0193, 0.9687], ["Ca", "1a", 0.9991, 0.5222, 0.0219], ["Mn", "1a", 0.2543, 0.754, 0.7161], ["Mn", "1a", 0.2573, 0.755, 0.2243], ["Mn", "1a", 0.266, 0.2525, 0.2313], ["Mn", "1a", 0.7457, 0.7539, 0.7167], ["Mn", "1a", 0.7351, 0.2529, 0.2324], ["Mn", "1a", 0.7437, 0.755, 0.2251], ["Al", "1a", 0.2229, 0.2711, 0.7586], ["Al", "1a", 0.7775, 0.2724, 0.7595], ["O", "1a", 0.0002, 0.7703, 0.2552], ["O", "1a", 0.0002, 0.233, 0.2657], ["O", "1a", 0.2326, 0.7355, 0.9701], ["O", "1a", 0.2487, 0.0684, 0.6576], ["O", "1a", 0.2912, 0.4695, 0.6711], ["O", "1a", 0.2891, 0.0017, 0.2083], ["O", "1a", 0.2962, 0.7649, 0.4656], ["O", "1a", 0.3155, 0.2619, 0.9689], ["O", "1a", 0.2466, 0.5015, 0.242], ["O", "1a", 0.5001, 0.7844, 0.7571], ["O", "1a", 0.5004, 0.261, 0.3308], ["O", "1a", 0.7046, 0.7675, 0.4659], ["O", "1a", 0.7497, 0.0686, 0.6611], ["O", "1a", 0.712, 0.4699, 0.6685], ["O", "1a", 0.759, 0.5018, 0.2469], ["O", "1a", 0.6847, 0.2674, 0.9704], ["O", "1a", 0.7663, 0.7334, 0.9709], ["O", "1a", 0.7102, 0.0018, 0.2042], ["O", "1a", 1, 0.7526, 0.6866], ["O", "1a", 1.0004, 0.2998, 0.807]], "relaxed_in": "r²SCAN+U (U = 1.7 eV on Mn)", "starting_structure": "a calculated one from the Materials Project"}, "values": {"filled_shells": {"Mn 3d": {"electrons_per_atom": 4.9, "centre_eV": -3.68, "lower_mark_eV": -5.6, "upper_mark_eV": -0.9}, "Al 3p": {"electrons_per_atom": 0.8, "centre_eV": -3.61, "lower_mark_eV": -5.0, "upper_mark_eV": -1.9}, "O 2p": {"electrons_per_atom": 5.2, "centre_eV": -2.86, "lower_mark_eV": -5.2, "upper_mark_eV": -1.1}}, "shares_within_0.3_eV_of_the_valence_band_top_percent": {"O 2p": 55, "Mn 3d": 38, "Ca 3d": 1, "the rest": 5}, "shares_within_0.3_eV_of_the_conduction_band_bottom_percent": {"Mn 3d": 62, "O 2p": 26, "Ca 3d": 1, "the rest": 11}, "shares_of_the_highest_filled_state_percent": {"O 2p": 60, "Mn 3d": 35, "Ca 3d": 1, "the rest": 4}, "shares_of_the_lowest_empty_state_percent": {"Mn 3d": 67, "O 2p": 21, "Ca 3d": 1, "the rest": 11}, "other_spins_edge_below_the_valence_band_top_eV": 0.03, "other_spins_edge_above_the_conduction_band_bottom_eV": 0.68, "top_and_bottom_have_opposite_spins": false}, "ground_state": {"method": "r²SCAN+U", "program": "our DFT code", "energy_above_hull_meV_per_atom": 77, "magnetic_order": "ferrimagnetic"}, "notes_on_the_results": {"notes": ["The remaining notes are on the crystal's structure and ground state.", "The crystal's relaxation moved far from the starting structure.", "The crystal's structure is within 0.1 Å of space group Pm.", "The electrons with a U may settle in several states, and this is the lowest that a search found in this cell."]}, "run_times": {"this_property": ["Our DFT code, r²SCAN+U single point with density of states, 2 runs (36 atoms, 4×4×4 k-mesh, 8×8×8 k-mesh for the density of states, spin-polarised): 8.6 to 9.4 min each on 16 vCPUs (AMD EPYC).", "Of these, the runs added for the analysis of the shells (methods run: r²SCAN+U) used 2.5 vCPU-hours.", "Of these, the runs added for the analysis of the band edges (methods run: r²SCAN+U) used 2.3 vCPU-hours.", "A calculation may also rest on runs that weren't added for it."]}}